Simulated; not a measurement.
{"material": "ZrNi₂Si₂ on AlN(0001)", "family": "contacts to nitride semiconductors", "design": {"semiconductor": "AlN", "face": "(0001)", "contact": "ZrNi2Si2"}, "name": "ZrNi₂Si₂ on AlN(0001)", "semiconductor": "AlN", "semiconductor_face": "(0001)", "contact": "ZrNi2Si2", "contact_structure": "relaxed from COD 1530965", "contact_space_group": "I4/mmm", "spin": "none, so any magnetic order is left out", "terminating_element": null, "segregated_element": null, "method": "Periodic cells of alternating semiconductor and contact, each with two interfaces and its own orientation of the contact, which takes the strain. The learned potential PET-MAD chose each cell's endings and arrangement. Our DFT code then relaxed all but the semiconductor's middle in r²SCAN (PAW, 480 eV). A barrier joins r²SCAN's Fermi level to the bulk's HSE06 band edges through the electrostatic potential in that middle, with spin–orbit coupling in the valence edge. It is the named face's, and the interface energy is the mean of that face's and the opposite one's. The interface energy is against the bulk semiconductor and the strained contact, whose strain energy is the learned potential's, at the chemical potentials given, which are in the middle of any range that is left free, and against the pure element for any added atoms. That with no reservoir has each cell at the potentials that favour it least, of those that the two crystals allow. A relaxation has settled once its forces are under 0.12 eV/Å and the next step promises under 0.03 eV, or once they are under 0.35 eV/Å and two steps have gained under 0.03 eV.", "check_against_measurements": {"summary": "This method failed its comparison with measurements on such contacts. Against published electron barriers of 13 contacts on GaN and AlN, it was 1.16 eV off (root mean square), though studies of n-type and p-type layers differ by more than that among themselves. Within one study, the difference between two contacts was 1.00 eV off, which is worse than the 0.42 eV of predicting none. AlGaN₂, BN, most compounds and interface energies are unchecked. That comparison came before the search was made to favour stoichiometric faces, and a rerun of most of its cases was still worse than predicting none. The calculated gaps of GaN and AlN are 3.15 and 5.61 eV, against a measured 3.43 (Liu et al., MRS Proceedings) and 6.02 (Physical Review B 82, 075208, 2010). So these values are this method's, and aren't known to be a real contact's.", "properties": {}}, "notes": ["on this polar face the barrier is rough, as the potential's slope in the semiconductor's middle is followed in a straight line to the face", "every interface is clean and at 0 K; the search lets the outer 3 to 4 Å of each crystal mix, which for a reactive metal can take up most or all of the contact, as that may be only 11 Å thick", "the search is short and can miss the lowest arrangement, and the barriers have no image lowering or band bending", "the k-mesh is shifted to leave out the zone's centre, so states at a band's very edge aren't sampled; a negative barrier means that the Fermi level lies in the band, and its size is rough", "VASP supplied the band edges' small steps from the k-mesh to the true extrema, and the spin–orbit shift", "in choosing the cells, any more or less N than a stoichiometric face has was priced at whichever end of the semiconductor's range of chemical potentials favours it least", "the search could add or remove outer atoms, so the element that meets the contact needn't be the one that usually ends this face"], "electron_barrier_eV": 2.47, "hole_barrier_eV": 3.14, "hse06_band_gap_eV": 5.61, "interface_energy_J_per_m2": 2.11, "interface_energy_with_no_reservoir_J_per_m2": 2.83, "values_are": "means over the cells", "cells_without_a_result": 0, "barrier_standard_error_eV": 0.19, "barrier_standard_error_is": "from the 0.27 eV by which such a contact's cells usually scatter", "chemical_potentials_against_the_elements_eV": {"Al": -1.63, "N": -1.63, "Zr": -1.41, "Ni": -0.71, "Si": -0.71}, "cells": [{"contact_face": "(110)", "contact_strains_percent": [1.4, -3.4], "area_angstrom2": 25.1, "formula": "Al27N27Ni11Si12Zr6", "electron_barrier_eV": 2.45, "hole_barrier_eV": 3.16, "interface_energy_J_per_m2": 1.94, "rough_electron_barrier_at_the_opposite_face_eV": 1.99, "k_mesh": [6, 6, 1], "largest_force_eV_per_angstrom": 0.089, "relaxation_settled": true, "thickest_mixed_layer_angstrom": 0.0, "contact_atoms": 29, "contact_atoms_over_3.6_angstrom_from_the_semiconductors": 20, "structure_from_the_learned_potential": {"lattice_angstrom": [[0.0, 5.38, 0.0], [-4.659, -2.69, 0.0], [0.568, -1.176, 38.804]], "species": ["Si", "Si", "Zr", "Ni", "Ni", "Zr", "Si", "Si", "N", "N", "N", "Al", "Al", "Al", "N", "N", "N", "Al", "Al", "Al", "N", "N", "N", "Al", "Al", "Al", "N", "N", "N", "Al", "Al", "Al", "N", "N", "N", "Al", "Al", "Al", "N", "N", "N", "Al", "Al", "Al", "N", "N", "N", "Al", "Al", "Al", "N", "N", "N", "Al", "Al", "Al", "N", "N", "N", "Al", "Al", "Al", "Ni", "Si", "Si", "Zr", "Ni", "Ni", "Zr", "Si", "Si", "Ni", "Ni", "Zr", "Si", "Si", "Ni", "Ni", "Zr", "Si", "Si", "Ni", "Ni"], "cartesian_positions_angstrom": [[-4.27, 0.008, -14.982], [-1.942, 0.007, -14.982], [-3.104, 2.696, -15.018], [-0.774, 4.043, -13.516], [-0.776, 1.353, -13.517], [-3.104, 0.018, -12.491], [-4.331, 2.699, -12.095], [-1.879, 2.7, -12.095], [-4.646, 2.69, -10.286], [-3.105, -0.002, -10.281], [-1.565, 2.689, -10.286], [-1.564, -0.887, -9.672], [-4.648, -0.887, -9.672], [-3.106, 1.765, -9.637], [-0.005, 1.792, -7.798], [-1.547, 4.481, -7.798], [-3.106, 1.794, -7.775], [-3.106, -0.005, -7.167], [-0.002, 0.001, -7.161], [-1.552, 2.691, -7.161], [-3.106, -0.004, -5.286], [-0.001, 0.0, -5.282], [-1.552, 2.69, -5.282], [-0.0, 1.793, -4.668], [-1.553, 4.483, -4.668], [-3.106, 1.792, -4.67], [0.0, 1.793, -2.781], [-1.553, 4.483, -2.781], [-3.106, 1.793, -2.781], [-3.106, 0.0, -2.193], [0.0, 0.0, -2.193], [-1.553, 2.69, -2.193], [-3.106, 0.0, -0.294], [0.0, 0.0, -0.294], [-1.553, 2.69, -0.294], [0.0, 1.793, 0.294], [-1.553, 4.483, 0.294], [-3.106, 1.793, 0.294], [0.0, 1.793, 2.193], [-1.553, 4.483, 2.193], [-3.106, 1.793, 2.193], [-3.106, 0.0, 2.781], [0.0, 0.0, 2.781], [-1.553, 2.69, 2.781], [-3.106, 0.002, 4.694], [0.0, -0.001, 4.691], [-1.553, 2.689, 4.693], [0.0, 1.792, 5.258], [-1.552, 4.483, 5.257], [-3.107, 1.795, 5.261], [-1.549, 4.484, 7.176], [0.001, 1.791, 7.178], [-3.108, 1.798, 7.186], [-3.104, -0.001, 7.726], [-1.549, 2.692, 7.732], [-0.004, 0.002, 7.734], [-3.1, -0.006, 9.643], [-1.543, 2.693, 9.657], [-0.013, 0.004, 9.68], [-3.077, 1.775, 10.224], [-4.65, -0.854, 10.252], [-1.59, -0.918, 10.263], [-4.63, 2.692, 11.766], [-3.772, -1.019, 12.932], [-1.376, 4.128, 12.964], [-2.501, 1.505, 13.294], [-0.196, 0.185, 14.316], [-0.225, 2.876, 14.469], [-2.543, -1.165, 15.734], [-3.688, 1.55, 15.783], [-1.374, 1.49, 15.792], [-0.206, 2.87, 17.112], [-0.204, 0.174, 17.131], [-2.534, 1.523, 18.462], [-1.395, 4.21, 18.456], [-3.684, -1.166, 18.456], [-0.208, 0.176, 19.806], [-0.206, 2.867, 19.796], [-2.536, -1.167, 21.138], [-1.39, 1.523, 21.142], [-3.685, 1.521, 21.143], [-0.208, 2.866, 22.496], [-0.206, 0.177, 22.497]]}, "structure_relaxed_in_r2scan": {"lattice_angstrom": [[0.0, 5.38, 0.0], [-4.659, -2.69, 0.0], [0.573, -1.183, 38.823]], "species": ["Si", "Si", "Zr", "Ni", "Ni", "Zr", "Si", "Si", "N", "N", "N", "Al", "Al", "Al", "N", "N", "N", "Al", "Al", "Al", "N", "N", "N", "Al", "Al", "Al", "N", "N", "N", "Al", "Al", "Al", "N", "N", "N", "Al", "Al", "Al", "N", "N", "N", "Al", "Al", "Al", "N", "N", "N", "Al", "Al", "Al", "N", "N", "N", "Al", "Al", "Al", "N", "N", "N", "Al", "Al", "Al", "Ni", "Si", "Si", "Zr", "Ni", "Ni", "Zr", "Si", "Si", "Ni", "Ni", "Zr", "Si", "Si", "Ni", "Ni", "Zr", "Si", "Si", "Ni", "Ni"], "cartesian_positions_angstrom": [[-4.276, 0.015, -14.963], [-1.939, 0.009, -14.963], [-3.107, 2.703, -15.047], [-0.777, 4.047, -13.472], [-0.777, 1.356, -13.478], [-3.106, 0.021, -12.481], [-4.316, 2.7, -12.066], [-1.896, 2.697, -12.066], [-4.653, 2.688, -10.241], [-3.106, -0.005, -10.243], [-1.558, 2.687, -10.241], [-1.562, -0.892, -9.677], [-4.649, -0.892, -9.676], [-3.106, 1.767, -9.652], [-0.004, 1.792, -7.77], [-1.548, 4.482, -7.771], [-3.106, 1.794, -7.755], [-3.106, -0.003, -7.179], [-0.001, 0.001, -7.171], [-1.552, 2.691, -7.172], [-3.106, -0.001, -5.276], [-0.001, 0.0, -5.272], [-1.552, 2.69, -5.272], [0.001, 1.793, -4.68], [-1.554, 4.483, -4.68], [-3.106, 1.793, -4.682], [0.0, 1.793, -2.781], [-1.553, 4.483, -2.781], [-3.106, 1.793, -2.781], [-3.106, 0.0, -2.193], [0.0, 0.0, -2.193], [-1.553, 2.69, -2.193], [-3.106, 0.0, -0.294], [0.0, 0.0, -0.294], [-1.553, 2.69, -0.294], [0.0, 1.793, 0.294], [-1.553, 4.483, 0.294], [-3.106, 1.793, 0.294], [0.0, 1.793, 2.193], [-1.553, 4.483, 2.193], [-3.106, 1.793, 2.193], [-3.106, 0.0, 2.781], [0.0, 0.0, 2.781], [-1.553, 2.69, 2.781], [-3.106, 0.001, 4.68], [0.002, 0.0, 4.676], [-1.554, 2.69, 4.68], [-0.001, 1.792, 5.269], [-1.55, 4.485, 5.269], [-3.107, 1.795, 5.273], [-1.547, 4.486, 7.166], [-0.001, 1.789, 7.166], [-3.108, 1.796, 7.174], [-3.105, -0.003, 7.752], [-1.55, 2.693, 7.758], [-0.0, 0.002, 7.776], [-3.106, -0.011, 9.642], [-1.544, 2.699, 9.654], [-0.002, 0.003, 9.68], [-3.061, 1.762, 10.291], [-4.656, -0.846, 10.289], [-1.594, -0.915, 10.284], [-4.667, 2.707, 11.774], [-3.762, -1.055, 12.964], [-1.381, 4.145, 12.996], [-2.51, 1.495, 13.304], [-0.193, 0.174, 14.355], [-0.22, 2.869, 14.476], [-2.54, -1.175, 15.75], [-3.689, 1.536, 15.8], [-1.367, 1.489, 15.804], [-0.205, 2.863, 17.144], [-0.2, 0.168, 17.144], [-2.532, 1.519, 18.485], [-1.388, 4.21, 18.479], [-3.682, -1.174, 18.479], [-0.204, 0.173, 19.826], [-0.206, 2.862, 19.812], [-2.535, -1.172, 21.168], [-1.38, 1.519, 21.165], [-3.689, 1.516, 21.165], [-0.206, 2.863, 22.526], [-0.205, 0.174, 22.529]]}}, {"contact_face": "(001)", "contact_strains_percent": [1.4, -2.4], "area_angstrom2": 41.8, "formula": "Al45N45Ni18Si21Zr12", "electron_barrier_eV": 2.49, "hole_barrier_eV": 3.12, "interface_energy_J_per_m2": 2.27, "rough_electron_barrier_at_the_opposite_face_eV": 2.6, "k_mesh": [6, 4, 1], "largest_force_eV_per_angstrom": 0.101, "relaxation_settled": true, "thickest_mixed_layer_angstrom": 0.0, "contact_atoms": 51, "contact_atoms_over_3.6_angstrom_from_the_semiconductors": 40, "structure_from_the_learned_potential": {"lattice_angstrom": [[0.0, 5.38, 0.0], [-7.765, -2.69, 0.0], [0.949, -0.023, 40.253]], "species": ["Ni", "Ni", "Ni", "Ni", "Ni", "Ni", "Si", "Si", "Si", "Zr", "Zr", "Zr", "N", "N", "N", "N", "N", "Al", "Al", "Al", "Al", "Al", "N", "N", "N", "N", "N", "Al", "Al", "Al", "Al", "Al", "N", "N", "N", "N", "N", "Al", "Al", "Al", "Al", "Al", "N", "N", "N", "N", "N", "Al", "Al", "Al", "Al", "Al", "N", "N", "N", "N", "N", "Al", "Al", "Al", "Al", "Al", "N", "N", "N", "N", "N", "Al", "Al", "Al", "Al", "Al", "N", "N", "N", "N", "N", "Al", "Al", "Al", "Al", "Al", "N", "N", "N", "N", "N", "Al", "Al", "Al", "Al", "Al", "N", "N", "N", "N", "N", "Al", "Al", "Al", "Al", "Al", "Si", "Si", "Si", "Zr", "Zr", "Zr", "Si", "Si", "Si", "Ni", "Ni", "Ni", "Ni", "Ni", "Ni", "Si", "Si", "Si", "Zr", "Zr", "Zr", "Si", "Si", "Si", "Ni", "Ni", "Ni", "Ni", "Ni", "Ni", "Si", "Si", "Si", "Zr", "Zr", "Zr", "Si", "Si", "Si"], "cartesian_positions_angstrom": [[-2.352, 2.411, -14.528], [-2.346, -0.274, -14.527], [-4.939, 2.433, -14.519], [-7.524, 2.43, -14.52], [-4.932, -0.282, -14.506], [-7.531, -0.28, -14.504], [-6.23, 1.06, -13.236], [-3.622, 3.764, -13.202], [-1.071, 1.074, -13.199], [-1.018, 3.706, -12.218], [-3.688, 1.015, -12.209], [-6.229, -1.776, -12.081], [-4.689, 2.633, -10.378], [-7.736, 2.641, -10.374], [-6.211, -0.174, -10.342], [-3.106, 0.12, -10.253], [-1.556, 2.814, -10.249], [-6.213, 1.661, -9.737], [-4.615, -0.932, -9.69], [-0.046, 1.765, -9.687], [-3.096, 1.903, -9.593], [-1.563, 4.597, -9.592], [-6.213, 1.763, -7.824], [-4.646, -0.912, -7.798], [-0.012, 1.78, -7.797], [-3.106, 1.82, -7.743], [-1.553, 4.509, -7.742], [-6.211, -0.018, -7.191], [-4.68, 2.683, -7.166], [-7.746, 2.685, -7.166], [-3.117, 0.012, -7.15], [-1.543, 2.702, -7.15], [-6.212, -0.005, -5.298], [-3.112, 0.002, -5.272], [-4.668, 2.688, -5.282], [0.01, -0.002, -5.281], [-1.548, 2.692, -5.271], [0.004, 1.791, -4.672], [-4.663, -0.899, -4.672], [-6.212, 1.785, -4.671], [-1.551, 4.488, -4.672], [-3.108, 1.797, -4.672], [0.0, 1.793, -2.781], [-4.659, -0.897, -2.781], [-6.212, 1.793, -2.781], [-1.553, 4.483, -2.781], [-3.106, 1.793, -2.781], [-6.212, 0.0, -2.193], [-3.106, 0.0, -2.193], [-4.659, 2.69, -2.193], [0.0, 0.0, -2.193], [-1.553, 2.69, -2.193], [-6.212, 0.0, -0.294], [-3.106, 0.0, -0.294], [-4.659, 2.69, -0.294], [0.0, 0.0, -0.294], [-1.553, 2.69, -0.294], [0.0, 1.793, 0.294], [-4.659, -0.897, 0.294], [-6.212, 1.793, 0.294], [-1.553, 4.483, 0.294], [-3.106, 1.793, 0.294], [0.0, 1.793, 2.193], [-4.659, -0.897, 2.193], [-6.212, 1.793, 2.193], [-1.553, 4.483, 2.193], [-3.106, 1.793, 2.193], [-6.212, 0.0, 2.781], [-3.106, 0.0, 2.781], [-4.659, 2.69, 2.781], [0.0, 0.0, 2.781], [-1.553, 2.69, 2.781], [-6.212, 0.001, 4.691], [-3.106, -0.002, 4.694], [-4.659, 2.688, 4.693], [0.0, 0.002, 4.685], [-1.554, 2.691, 4.693], [0.0, 1.792, 5.261], [-4.662, -0.898, 5.262], [-6.217, 1.796, 5.261], [-1.548, 4.486, 5.26], [-3.106, 1.791, 5.262], [-7.762, -0.893, 7.175], [-6.226, 1.8, 7.176], [-1.54, 4.489, 7.176], [-4.662, -0.902, 7.183], [-3.104, 1.788, 7.185], [-3.099, -0.016, 7.727], [-4.67, 2.677, 7.729], [-1.545, 2.697, 7.73], [-6.217, 0.011, 7.737], [0.0, 0.018, 7.764], [-1.554, 2.702, 9.644], [-3.1, -0.047, 9.654], [-4.668, 2.651, 9.654], [-6.208, 0.024, 9.656], [-0.001, 0.054, 9.714], [-3.098, 1.768, 10.168], [-4.672, -0.921, 10.196], [-1.529, 4.484, 10.299], [-7.761, -0.834, 10.312], [-6.238, 1.806, 10.321], [-0.089, 3.54, 12.417], [-5.35, -1.671, 12.509], [-2.646, 1.053, 12.528], [-2.707, 3.746, 13.65], [-5.274, 1.054, 13.658], [-0.111, 1.04, 13.695], [-0.107, 3.726, 14.741], [-5.284, -1.628, 14.787], [-2.698, 1.068, 14.798], [-3.986, -0.29, 16.038], [-1.396, 2.401, 16.042], [-6.581, 2.385, 16.02], [-3.995, 2.403, 16.044], [-1.398, -0.304, 16.021], [-6.581, -0.291, 16.04], [-5.285, 1.051, 17.303], [-2.693, 3.744, 17.305], [-0.106, 1.042, 17.297], [-0.107, 3.741, 18.463], [-5.285, -1.638, 18.462], [-2.694, 1.051, 18.461], [-5.284, 1.051, 19.622], [-2.695, 3.74, 19.624], [-0.108, 1.049, 19.62], [-6.578, -0.295, 20.881], [-3.989, 2.394, 20.884], [-1.4, -0.296, 20.886], [-6.578, 2.395, 20.885], [-3.988, -0.294, 20.884], [-1.4, 2.394, 20.886], [-0.104, 3.739, 22.148], [-5.283, -1.638, 22.141], [-2.696, 1.05, 22.147], [-2.694, 3.741, 23.305], [-0.108, 1.051, 23.304], [-5.283, 1.053, 23.31], [-0.098, 3.738, 24.468], [-5.284, -1.634, 24.456], [-2.704, 1.048, 24.468]]}, "structure_relaxed_in_r2scan": {"lattice_angstrom": [[0.0, 5.38, 0.0], [-7.765, -2.69, 0.0], [0.955, 0.082, 40.244]], "species": ["Ni", "Ni", "Ni", "Ni", "Ni", "Ni", "Si", "Si", "Si", "Zr", "Zr", "Zr", "N", "N", "N", "N", "N", "Al", "Al", "Al", "Al", "Al", "N", "N", "N", "N", "N", "Al", "Al", "Al", "Al", "Al", "N", "N", "N", "N", "N", "Al", "Al", "Al", "Al", "Al", "N", "N", "N", "N", "N", "Al", "Al", "Al", "Al", "Al", "N", "N", "N", "N", "N", "Al", "Al", "Al", "Al", "Al", "N", "N", "N", "N", "N", "Al", "Al", "Al", "Al", "Al", "N", "N", "N", "N", "N", "Al", "Al", "Al", "Al", "Al", "N", "N", "N", "N", "N", "Al", "Al", "Al", "Al", "Al", "N", "N", "N", "N", "N", "Al", "Al", "Al", "Al", "Al", "Si", "Si", "Si", "Zr", "Zr", "Zr", "Si", "Si", "Si", "Ni", "Ni", "Ni", "Ni", "Ni", "Ni", "Si", "Si", "Si", "Zr", "Zr", "Zr", "Si", "Si", "Si", "Ni", "Ni", "Ni", "Ni", "Ni", "Ni", "Si", "Si", "Si", "Zr", "Zr", "Zr", "Si", "Si", "Si"], "cartesian_positions_angstrom": [[-2.354, 2.397, -14.506], [-2.356, -0.289, -14.512], [-4.942, 2.428, -14.518], [-7.529, 2.427, -14.509], [-4.946, -0.285, -14.503], [-7.528, -0.284, -14.512], [-6.237, 1.055, -13.224], [-3.641, 3.742, -13.182], [-1.063, 1.053, -13.188], [-1.026, 3.669, -12.233], [-3.694, 0.984, -12.221], [-6.23, -1.741, -12.104], [-4.687, 2.637, -10.331], [-7.737, 2.647, -10.328], [-6.209, -0.155, -10.292], [-3.108, 0.113, -10.217], [-1.552, 2.806, -10.216], [-6.213, 1.676, -9.734], [-4.616, -0.93, -9.682], [-0.043, 1.768, -9.68], [-3.095, 1.896, -9.596], [-1.562, 4.59, -9.596], [-6.213, 1.767, -7.797], [-4.645, -0.911, -7.77], [-0.012, 1.782, -7.77], [-3.105, 1.82, -7.723], [-1.553, 4.51, -7.723], [-6.211, -0.016, -7.196], [-4.678, 2.684, -7.171], [-7.746, 2.686, -7.171], [-3.115, 0.014, -7.159], [-1.543, 2.704, -7.158], [-6.212, -0.004, -5.284], [-3.11, 0.003, -5.263], [-4.666, 2.689, -5.27], [0.008, -0.001, -5.27], [-1.549, 2.694, -5.262], [0.004, 1.793, -4.682], [-4.662, -0.897, -4.682], [-6.212, 1.787, -4.68], [-1.551, 4.488, -4.682], [-3.108, 1.798, -4.682], [0.0, 1.793, -2.781], [-4.659, -0.897, -2.781], [-6.212, 1.793, -2.781], [-1.553, 4.483, -2.781], [-3.106, 1.793, -2.781], [-6.212, 0.0, -2.193], [-3.106, 0.0, -2.193], [-4.659, 2.69, -2.193], [0.0, 0.0, -2.193], [-1.553, 2.69, -2.193], [-6.212, 0.0, -0.294], [-3.106, 0.0, -0.294], [-4.659, 2.69, -0.294], [0.0, 0.0, -0.294], [-1.553, 2.69, -0.294], [0.0, 1.793, 0.294], [-4.659, -0.897, 0.294], [-6.212, 1.793, 0.294], [-1.553, 4.483, 0.294], [-3.106, 1.793, 0.294], [0.0, 1.793, 2.193], [-4.659, -0.897, 2.193], [-6.212, 1.793, 2.193], [-1.553, 4.483, 2.193], [-3.106, 1.793, 2.193], [-6.212, 0.0, 2.781], [-3.106, 0.0, 2.781], [-4.659, 2.69, 2.781], [0.0, 0.0, 2.781], [-1.553, 2.69, 2.781], [-6.21, -0.01, 4.681], [-3.106, -0.014, 4.683], [-4.658, 2.677, 4.684], [0.0, -0.01, 4.676], [-1.554, 2.679, 4.683], [0.002, 1.78, 5.267], [-4.66, -0.911, 5.272], [-6.216, 1.783, 5.269], [-1.548, 4.473, 5.269], [-3.105, 1.777, 5.272], [-7.761, -0.914, 7.164], [-6.223, 1.776, 7.168], [-1.54, 4.465, 7.17], [-4.66, -0.927, 7.178], [-3.104, 1.76, 7.177], [-3.098, -0.044, 7.756], [-4.667, 2.649, 7.753], [-1.546, 2.67, 7.748], [-6.216, -0.014, 7.756], [0.002, -0.004, 7.777], [-1.553, 2.664, 9.637], [-3.096, -0.086, 9.666], [-4.667, 2.613, 9.656], [-6.209, -0.01, 9.651], [0.002, 0.025, 9.695], [-3.091, 1.735, 10.191], [-4.68, -0.956, 10.212], [-1.512, 4.439, 10.301], [-7.761, -0.87, 10.331], [-6.245, 1.767, 10.332], [-0.092, 3.591, 12.406], [-5.359, -1.581, 12.524], [-2.641, 1.183, 12.551], [-2.701, 3.855, 13.722], [-5.28, 1.153, 13.718], [-0.112, 1.152, 13.742], [-0.108, 3.834, 14.767], [-5.281, -1.525, 14.824], [-2.704, 1.17, 14.839], [-3.991, -0.189, 16.074], [-1.398, 2.506, 16.068], [-6.582, 2.49, 16.052], [-3.997, 2.506, 16.084], [-1.4, -0.199, 16.055], [-6.585, -0.188, 16.067], [-5.291, 1.15, 17.32], [-2.693, 3.845, 17.321], [-0.109, 1.145, 17.312], [-0.109, 3.833, 18.505], [-5.284, -1.539, 18.502], [-2.695, 1.147, 18.5], [-5.285, 1.141, 19.651], [-2.694, 3.831, 19.653], [-0.111, 1.136, 19.648], [-6.581, -0.207, 20.895], [-3.99, 2.483, 20.897], [-1.402, -0.206, 20.905], [-6.58, 2.483, 20.902], [-3.988, -0.205, 20.899], [-1.4, 2.482, 20.902], [-0.106, 3.828, 22.16], [-5.284, -1.547, 22.151], [-2.696, 1.14, 22.16], [-2.694, 3.834, 23.321], [-0.107, 1.146, 23.327], [-5.283, 1.149, 23.315], [-0.1, 3.832, 24.49], [-5.282, -1.543, 24.47], [-2.7, 1.14, 24.488]]}}], "notes_on_the_results": {"notes": ["the search could add or remove atoms at the chemical potentials given, as if from a reservoir, and the interface energy includes what that gained; had the two crystals been their only source, with pure elements left over, the same cells would give 2.83 J/m², or less if those elements reacted in turn"]}, "run_times": ["structure search with the learned potential PET-MAD, 2 runs (83 to 141 atoms): 386 to 1,144 s each on 16 vCPUs (AMD EPYC).", "r²SCAN relaxation in our DFT code, 2 runs (83 to 141 atoms): 73 to 174 s each on 16 vCPUs (AMD EPYC).", "r²SCAN single point in our DFT code (83 atoms): 308 s on 16 vCPUs (AMD EPYC).", "r²SCAN single point in our DFT code (141 atoms): 107 s on 16 vCPUs (AMD EPYC)."]}